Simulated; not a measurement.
{"formula": "Ni2BiTe", "space_group": "Pbcm", "property": "electric field gradients and quadrupole couplings", "method": {"name": "r²SCAN", "program": "our DFT code", "known_error": "In our tests on 74 crystals, 83 quadrupole couplings of various elements lay typically 10% from the measured ones, and within 25% four times in five, though small ones can be far off."}, "notes": ["The gradients are for atoms at rest. Vzz is the tensor's principal value of largest size. A coupling is the size of eQVzz/h, for the isotope's tabulated quadrupole moment Q (Stone, IAEA, INDC(NDS)-0833, 2021, and for Bi arXiv:2503.19488). A site's number counts its element's sites in the structure's order. The gradients are calculated with harder PAW data than usual, which can change the gradients at elements other than Bi by about a tenth.", "Spin–orbit coupling is left out, which can move the gradients at and beside Bi and Te. In our tests it moved some heavy elements' by next to nothing, and Bi's in Bi₂Se₃ by over half."], "caution": "Some of these results are doubtful; see the notes after them.", "structure": {"cell": {"a": 8.109, "b": 7.01, "c": 5.267}, "sites": [["Ni", "4c", 0.1096, 0.25, 0], ["Ni", "4c", 0.6426, 0.25, 0], ["Bi", "4d", 0.3786, 0.0902, 0.25], ["Te", "4d", 0.1269, 0.576, 0.25]], "relaxed_in": "r²SCAN", "starting_structure": "a calculated one from the Alexandria database"}, "values": {"sites": {"Ni1": {"Vzz_1e21_V_per_m2": -2.4, "asymmetry": 0.49, "isotope": "61Ni", "quadrupole_coupling_size_MHz": 9.4, "highest_NQR_line_MHz": 4.88}, "Ni2": {"Vzz_1e21_V_per_m2": -2.91, "asymmetry": 0.04, "isotope": "61Ni", "quadrupole_coupling_size_MHz": 11.4, "highest_NQR_line_MHz": 5.7}, "Bi": {"Vzz_1e21_V_per_m2": 19.9, "asymmetry": 0.32, "Vzz_axis": "along c", "isotope": "209Bi", "quadrupole_coupling_size_MHz": 203, "highest_NQR_line_MHz": 33.6}, "Te": {"Vzz_1e21_V_per_m2": 1.6, "asymmetry": 0.62}}}, "ground_state": {"method": "r²SCAN", "program": "our DFT code", "energy_above_hull_meV_per_atom": 35, "magnetic_order": "none"}, "notes_on_the_results": {"notes": ["By Löwdin's projections, Bi's p orbital along the axis of Vzz holds 1.05 electrons, and the two across it 1.15 each on average. These counts move charge from anions to cations, so they compare only between sites with like neighbours, and to about 0.03 electron. In our tests an imbalance of under 0.2 electron followed the gradient poorly.", "The gradient at Ni1 and Ni2 is less sure than the known error says. In our repeats of gradients over 0.3 × 10²¹ V/m² that passed our other checks, our DFT code's and VASP's sizes differed by over a quarter at 17 of 48 sites of Ni and 12 of 44 of Ir, against 4% of all others.", "At Ni1, Ni2 and Te, a coarser mesh of k-points may change the gradient by up to a quarter, or by 0.04 × 10²¹ V/m² where it is small."]}, "run_times": {"this_property": ["Our DFT code, r²SCAN single point with electric field gradients, 2 runs (16 atoms, 800 eV cutoff): 35 s (300 k-points) and 3.6 min (630 k-points) on 16 vCPUs.", "Our DFT code, r²SCAN single point (16 atoms, 300 k-points): 24 s on 16 vCPUs (AMD EPYC).", "Together these used 74 vCPU-minutes."]}}